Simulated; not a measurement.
{"series": "The ions of BMe(NH2)ₙ, in the gas", "what_changes": "the number of NH2 ligands, n", "about": "These values are gathered from the members' own records, and the series may have further members that aren't given here. A pair of members is compared in the methods that have both. The methods disagree on it if two put it in opposite orders, each by more than any stated margin, and it's otherwise too close to tell if one is within that margin. Signs are counted likewise. A percentage is null where the mean size is within the margin. Agreement between methods doesn't show that they're right.", "quantities": [{"quantity": "the vertical ionisation energy, in eV", "methods_and_checks": ["Single points in PySCF, in a triple-zeta basis with diffuse functions (quadruple zeta for CCSD(T)), on ωB97X-D3(BJ) structures, with a shared spin–orbit shift and, unless the value is vertical, zero-point energy. A member may never have been made. The check that follows covers only the members that are marked as within it. On 58 measured vertical ionisation energies of main-group molecules (all closed-shell, and mostly halides, hydrides and organics), ωB97M-V is off by a mean of 0.14 eV (1.3%), which passes the limit of 3% that was set beforehand, as do its trends."], "members": [{"member": "BMe", "note": "It's within the check.", "ωB97M-V": 8.85, "PBE0-D3(BJ)": 8.6, "r²SCAN-D4": 8.42, "B2GP-PLYP-D3(BJ)": 8.67, "CCSD(T)": 8.91}, {"member": "BMe(NH2)", "ωB97M-V": 7.29, "PBE0-D3(BJ)": 7.54, "r²SCAN-D4": 7.58, "B2GP-PLYP-D3(BJ)": 7.43, "CCSD(T)": 7.45}, {"member": "BMe(NH2)2", "note": "It's within the check.", "ωB97M-V": 9.24, "PBE0-D3(BJ)": 9.01, "r²SCAN-D4": 8.86, "B2GP-PLYP-D3(BJ)": 9.21, "CCSD(T)": 9.31}], "agreement": {"margin": 0.05, "all methods": {"on_each_member's_sign": {"agree": 3, "disagree": 0}, "on_each_pair's_order": {"agree": 3, "disagree": 0}}, "PBE0-D3(BJ) against ωB97M-V": {"on_each_member's_sign": {"agree": 3, "disagree": 0}, "on_each_pair's_order": {"agree": 3, "disagree": 0}, "mean_difference": -0.0767, "mean_absolute_difference_as_percent_of_the_mean_size": 2.9, "mean_absolute_difference_in_changes_between_members_as_percent_of_their_mean_size": 25.6}, "r²SCAN-D4 against ωB97M-V": {"on_each_member's_sign": {"agree": 3, "disagree": 0}, "on_each_pair's_order": {"agree": 3, "disagree": 0}, "mean_difference": -0.173, "mean_absolute_difference_as_percent_of_the_mean_size": 4.3, "mean_absolute_difference_in_changes_between_members_as_percent_of_their_mean_size": 36.9}, "B2GP-PLYP-D3(BJ) against ωB97M-V": {"on_each_member's_sign": {"agree": 3, "disagree": 0}, "on_each_pair's_order": {"agree": 3, "disagree": 0}, "mean_difference": -0.0233, "mean_absolute_difference_as_percent_of_the_mean_size": 1.4, "mean_absolute_difference_in_changes_between_members_as_percent_of_their_mean_size": 16.4}, "CCSD(T) against ωB97M-V": {"on_each_member's_sign": {"agree": 3, "disagree": 0}, "on_each_pair's_order": {"agree": 3, "disagree": 0}, "mean_difference": 0.0967, "mean_absolute_difference_as_percent_of_the_mean_size": 1.1, "mean_absolute_difference_in_changes_between_members_as_percent_of_their_mean_size": 5.1}}}, {"quantity": "the adiabatic ionisation energy, in eV", "methods_and_checks": ["Single points in PySCF, in a triple-zeta basis with diffuse functions (quadruple zeta for CCSD(T)), on ωB97X-D3(BJ) structures, with a shared spin–orbit shift and, unless the value is vertical, zero-point energy. A member may never have been made. Each ion has the lowest form that any start reached. Other isomers weren't searched for, and may lie lower. The check that follows covers only the members that are marked as within it. On 34 measured adiabatic ionisation energies of main-group molecules (mostly small hydrides, halides and alkyls, and none of Ga, In, Sn or Zn), ωB97M-V is off by a mean of 0.16 eV (1.6%), which passes the limit of 3% that was set beforehand, as do its trends."], "members": [{"member": "BMe", "note": "It's within the check.", "ωB97M-V": 8.79, "PBE0-D3(BJ)": 8.53, "r²SCAN-D4": 8.35, "B2GP-PLYP-D3(BJ)": 8.61, "CCSD(T)": 8.87}, {"member": "BMe(NH2)", "ωB97M-V": 5.92, "PBE0-D3(BJ)": 6.16, "r²SCAN-D4": 6.2, "B2GP-PLYP-D3(BJ)": 6.05, "CCSD(T)": 6.13}, {"member": "BMe(NH2)2", "ωB97M-V": 9.11, "PBE0-D3(BJ)": 8.89, "r²SCAN-D4": 8.74, "B2GP-PLYP-D3(BJ)": 9.08, "CCSD(T)": 9.18}], "agreement": {"margin": 0.05, "all methods": {"on_each_member's_sign": {"agree": 3, "disagree": 0}, "on_each_pair's_order": {"agree": 3, "disagree": 0}}, "PBE0-D3(BJ) against ωB97M-V": {"on_each_member's_sign": {"agree": 3, "disagree": 0}, "on_each_pair's_order": {"agree": 3, "disagree": 0}, "mean_difference": -0.08, "mean_absolute_difference_as_percent_of_the_mean_size": 3.0, "mean_absolute_difference_in_changes_between_members_as_percent_of_their_mean_size": 15.7}, "r²SCAN-D4 against ωB97M-V": {"on_each_member's_sign": {"agree": 3, "disagree": 0}, "on_each_pair's_order": {"agree": 3, "disagree": 0}, "mean_difference": -0.177, "mean_absolute_difference_as_percent_of_the_mean_size": 4.6, "mean_absolute_difference_in_changes_between_members_as_percent_of_their_mean_size": 22.6}, "B2GP-PLYP-D3(BJ) against ωB97M-V": {"on_each_member's_sign": {"agree": 3, "disagree": 0}, "on_each_pair's_order": {"agree": 3, "disagree": 0}, "mean_difference": -0.0267, "mean_absolute_difference_as_percent_of_the_mean_size": 1.4, "mean_absolute_difference_in_changes_between_members_as_percent_of_their_mean_size": 9.7}, "CCSD(T) against ωB97M-V": {"on_each_member's_sign": {"agree": 3, "disagree": 0}, "on_each_pair's_order": {"agree": 3, "disagree": 0}, "mean_difference": 0.12, "mean_absolute_difference_as_percent_of_the_mean_size": 1.5, "mean_absolute_difference_in_changes_between_members_as_percent_of_their_mean_size": 4.4}}}, {"quantity": "the peak of the total cross section for ionisation by electrons, in Å²", "methods_and_checks": ["The binary-encounter-Bethe (BEB) model, on PySCF's Hartree–Fock orbitals with its threshold moved to DFT's ionisation energy, or on G₀W₀'s levels from ωB97X-D3(BJ). Both have core potentials beyond Ne. On 13 measured peak cross sections of main-group molecules (etchants, CO2 and halides of Si, Ga, Ge and Sn), BEB on Hartree–Fock's levels is off by a mean of 1.54 Å² (20.6%), and it misses the limits that were set beforehand (20% in values, 50% in their differences, and 85% of those with the right sign). On those 13, BEB on G₀W₀'s levels is off by 22.7%, and misses the limits too. On 7 more (alcohols, oxides of nitrogen and C2H2), which are too few to judge, the two are off by 12.5% and 20.6%, or 16.1% and 19.5% with a rough value for SiMe4."], "members": [{"member": "BMe", "BEB on Hartree–Fock's levels": 5.25, "BEB on G₀W₀'s levels": 5.44}, {"member": "BMe(NH2)", "BEB on Hartree–Fock's levels": 7.63, "BEB on G₀W₀'s levels": 8.2}, {"member": "BMe(NH2)2", "BEB on Hartree–Fock's levels": 9.87, "BEB on G₀W₀'s levels": 10.8}], "agreement": {"BEB on G₀W₀'s levels against BEB on Hartree–Fock's levels": {"on_each_member's_sign": {"agree": 3, "disagree": 0}, "on_each_pair's_order": {"agree": 3, "disagree": 0}, "mean_difference": 0.563, "mean_absolute_difference_as_percent_of_the_mean_size": 7.4, "mean_absolute_difference_in_changes_between_members_as_percent_of_their_mean_size": 16.0}}}, {"quantity": "the mean static electronic polarisability, in Å³", "methods_and_checks": ["ωB97M-V without its VV10 term, in PySCF, with all electrons in x2c-TZVPPall and diffuse functions. The polarisability is the electronic part alone, from the dipole in small static fields. The check that follows covers only the members that are marked as within it. On 16 measured polarisabilities (of hydrides, halides, three metallocenes and OsO4), ωB97M-V is off by a mean of 0.31 Å³ (3.6%), which passes the limit of 6% that was set beforehand, as do its trends."], "members": [{"member": "BMe", "ωB97M-V": 5.38}, {"member": "BMe(NH2)", "ωB97M-V": 6.56}, {"member": "BMe(NH2)2", "ωB97M-V": 6.97}]}]}